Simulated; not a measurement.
{"material": "amorphous SiO₂/largely crystalline HfO₂ with an oxide layer of Ho, at 3.6×10¹⁴ cations/cm²", "family": "thinner and thicker dipole layers between amorphous silica and largely crystalline hafnia", "design": {"dopant": "Ho", "codopant": null, "share": 50, "cations": 4}, "added_cations_1e14_per_cm2": {"Ho": 3.63}, "method": "Learned potentials made this structure. NEP89 quenched the two films, and PET-MAD relaxed them, and then, with every mass set to 25 u, melted the middle of the stack at 5000 K, held it at 3200 K for 4.5 ps, cooled it to 1400 K in 9 ps and then to 100 K, and relaxed it. r²SCAN in our DFT code at 500 eV (PAW, Γ point, dipole correction) then relaxed it for up to 12 steps, towards 0.12 eV/Å. Atoms tagged 0 stayed where the potentials put them, and those tagged 2 moved as one body. The undoped stacks' and crystalline oxides' values were calculated beforehand in our DFT code, with the same PAW files. A threshold shift is the vacuum step of a blank, which is the same stack with a layer of HfO₂, less this stack's. The learned potential is poor for open 4f shells, so it melted Y in place of Ho, and only the DFT relaxation tells the two apart. There Ho is trivalent, with its 4f electrons held in the core, so their levels are left out of the gap. The blank's layer has as many cations as this one. What HSE06 adds to the blank is taken from a blank with eight. No cell was tested for whether bonds still join the silica to the hafnia.", "check_against_measurements": "At this dose the method failed its check. With La, Al and Y, mean shifts from the blank were 0.165 V off, where predicting no shift gives 0.166, though the three came out in the measured order. From the stack with no layer, which wasn't the check's zero, they were 0.05 V off. The measured values were interpolated or scaled from other doses, and the other elements and quantities are unchecked at this one. No measured shift was compared for Ho.", "limits": "There is no silicon channel, gate metal or fixed charge, and the layer was put at the interface by hand. The potentials have no explicit long-range electrostatics. PET-MAD's energies favour large dipoles more than r²SCAN's do, so it probably exaggerates differences between layers. The slab's free faces can set its gap. The melt's height is fixed by an assumed volume for each oxide, which the added thickness mostly repeats.", "note": "This is one small glass. Its step scatters from glass to glass by 0.6 to 1.2 V, depending on the layer, so only the mean of many is a prediction. A state's shares are as our DFT code divides it among the atoms, and another division would give other shares.", "caution": "Some of these results are doubtful; see the notes after them.", "zero_of_the_shifts": "The blank only adds HfO₂ to HfO₂, which should shift nothing, yet its vacuum step lies 0.21 ± 0.05 V from that of the stack with no layer, for an unknown cause. So the zero of these shifts is unsure by about that much, and those from the blank were mostly more negative than the measured ones. This layer's mean shift is negative from the blank and positive from the stack with no layer, so the calculation doesn't show which way it moves a threshold.", "threshold_shift_of_all_cells_V": {"mean": -0.063, "standard_error": 0.062, "cells": 128, "mean_from_the_stack_with_no_layer": 0.15}, "r2SCAN": {"vacuum_step_hafnia_less_silica_eV": -1.116, "slab_gap_eV": 4.14, "highest_filled_state_shares": {"Si": 0.0, "O": 0.93, "Hf": 0.05, "Ho": 0.02}, "lowest_empty_state_shares": {"Si": 0.0, "O": 0.4, "Hf": 0.6, "Ho": 0.0}, "threshold_shift_V": -0.842, "largest_force_left_eV_per_angstrom": 0.093, "dopants": {"Ho": {"effective_coordination_number": 5.29, "oxygen_bond_angstrom": 2.257, "share_of_its_oxygens_on_Si": 0.41, "share_of_its_oxygens_on_Hf": 0.71}}, "Si_O_Si_bridges": 45, "oxygens_on_one_Si": 6, "O_O_bonds": 0}, "structure_from_the_learned_potentials": {"cell_angstrom": [10.5, 10.5, 28.0], "elements": "Si Si Si O Si O Si O O O O Si Si Si Si O O Si O Si Si O O Si O Si O O Si O O Si O Si O Si Si O Si Si Si O O O O O O O O Si O O O O Si O O O O O O O O O O O O O O O O O O Hf Hf O O O O O O O O O Hf O O O O O O O O Hf O O O Hf O Hf O O Hf O Hf Hf Hf O O O Hf O O Hf Hf O O Hf O O Hf Hf O O O Hf Hf O O Hf Hf O Hf O O O O Hf Hf O O Hf O O O O O Ho O Ho Ho O Ho O", "tags": "1011110001110111010111011010011010000100011100000101010010010000010101112111121121112221222121112212112211222222221122221121211112112121121212211111111111", "positions_angstrom": [[2.885, 7.004, 11.594], [4.583, 10.281, 6.271], [5.938, 7.157, 11.369], [0.321, 10.436, 11.944], [6.775, 10.196, 11.844], [8.054, 4.023, 10.289], [7.96, 3.932, 8.657], [3.571, 0.845, 5.514], [2.392, 4.998, 7.776], [0.727, 5.734, 15.0], [5.81, 6.901, 9.791], [8.247, 5.248, 11.35], [2.43, 1.911, 6.03], [5.027, 1.392, 13.478], [4.947, 1.663, 10.568], [3.502, 0.867, 10.237], [4.439, 0.126, 7.874], [1.711, 5.082, 13.833], [9.932, 1.533, 7.53], [9.878, 3.224, 13.049], [9.573, 0.823, 11.36], [4.455, 7.123, 12.034], [4.771, 2.489, 9.052], [0.538, 8.801, 11.773], [6.9, 5.962, 11.962], [3.667, 1.329, 8.676], [2.93, 6.597, 10.012], [2.744, 3.464, 5.602], [8.448, 7.494, 6.828], [6.65, 8.606, 11.605], [5.962, 0.106, 13.167], [3.612, 7.319, 6.559], [1.996, 5.979, 12.487], [7.721, 10.218, 6.09], [0.664, 5.128, 5.91], [2.115, 6.365, 8.607], [6.062, 6.389, 8.297], [9.901, 2.363, 11.654], [2.249, 4.91, 6.151], [8.604, 1.15, 8.383], [9.87, 1.815, 5.926], [3.109, 4.633, 14.425], [0.065, 8.502, 10.256], [8.932, 6.437, 10.482], [9.361, 3.34, 5.589], [0.924, 1.578, 5.461], [7.606, 2.42, 8.199], [9.434, 7.773, 8.106], [8.337, 8.736, 5.788], [9.963, 7.213, 9.509], [4.711, 6.505, 7.437], [4.984, 2.302, 12.06], [7.852, 10.403, 7.703], [8.316, 0.152, 12.192], [9.651, 4.77, 6.332], [9.295, 4.494, 7.905], [0.613, 6.171, 9.132], [6.132, 10.405, 5.745], [3.072, 6.178, 5.502], [9.047, 4.651, 12.658], [4.128, 8.732, 5.972], [7.008, 7.414, 7.522], [8.808, 6.131, 5.998], [6.715, 4.896, 8.286], [2.352, 7.602, 7.568], [10.094, 8.041, 12.804], [8.712, 0.802, 5.347], [2.136, 8.445, 11.88], [2.51, 1.845, 7.658], [9.146, 0.723, 9.826], [6.199, 0.587, 10.587], [0.898, 3.718, 13.37], [8.68, 1.768, 22.58], [3.432, 6.938, 18.475], [8.285, 0.041, 18.459], [4.237, 8.808, 18.952], [4.012, 0.862, 16.67], [8.649, 3.519, 20.626], [9.883, 3.554, 17.064], [4.5, 3.618, 16.935], [0.995, 8.754, 22.653], [7.315, 8.685, 18.289], [7.239, 6.652, 16.588], [2.115, 5.21, 18.716], [4.804, 5.256, 21.11], [8.683, 8.76, 22.589], [8.647, 0.007, 20.634], [6.874, 0.135, 16.768], [5.924, 3.51, 20.813], [3.434, 1.761, 22.592], [8.652, 7.018, 20.624], [4.673, 1.825, 18.941], [0.679, 7.013, 20.824], [3.209, 3.51, 18.521], [9.782, 6.944, 16.9], [0.482, 8.912, 15.209], [3.435, 8.751, 22.58], [7.393, 7.009, 22.206], [1.846, 3.543, 16.88], [10.06, 5.264, 21.111], [4.697, 6.816, 16.998], [8.073, 8.851, 15.024], [7.388, 3.514, 22.206], [3.4, 6.99, 20.632], [8.408, 6.955, 18.444], [3.438, 0.178, 18.523], [10.06, 8.759, 21.123], [3.394, 0.013, 20.635], [3.395, 3.501, 20.626], [3.433, 5.247, 22.586], [10.06, 1.762, 21.118], [0.993, 1.762, 22.648], [0.99, 5.262, 22.644], [7.391, 0.011, 22.214], [6.464, 8.63, 16.254], [2.004, 9.844, 17.433], [0.672, 3.512, 20.827], [2.144, 0.008, 22.223], [6.244, 8.757, 22.638], [0.673, 0.009, 20.84], [8.432, 3.492, 18.485], [5.899, 5.223, 17.308], [6.239, 5.26, 22.635], [1.767, 7.209, 17.365], [8.68, 5.268, 22.577], [0.682, 5.301, 17.26], [5.863, 1.892, 16.968], [7.08, 3.564, 16.87], [7.293, 5.269, 18.795], [2.143, 7.004, 22.217], [0.412, 8.716, 17.213], [1.246, 1.207, 15.513], [4.803, 1.761, 21.116], [2.053, 1.754, 18.675], [6.241, 1.767, 22.639], [9.809, 8.749, 18.951], [7.269, 1.781, 18.616], [4.811, 8.755, 21.113], [0.561, 1.875, 17.28], [5.919, 0.011, 20.829], [9.767, 1.742, 18.98], [2.144, 3.508, 22.215], [5.925, 7.006, 20.815], [4.622, 5.198, 18.997], [9.7, 0.126, 16.959], [9.283, 2.233, 14.149], [9.866, 5.323, 18.921], [2.89, 9.9, 15.23], [5.475, 2.196, 14.805], [9.542, 0.121, 14.681], [9.479, 7.172, 14.613], [4.787, 8.966, 15.362], [3.104, 2.698, 15.217], [3.496, 0.946, 13.781]]}, "structure_after_r2SCAN": {"cell_angstrom": [10.5, 10.5, 28.0], "elements": "Si Si Si O Si O Si O O O O Si Si Si Si O O Si O Si Si O O Si O Si O O Si O O Si O Si O Si Si O Si Si Si O O O O O O O O Si O O O O Si O O O O O O O O O O O O O O O O O O Hf Hf O O O O O O O O O Hf O O O O O O O O Hf O O O Hf O Hf O O Hf O Hf Hf Hf O O O Hf O O Hf Hf O O Hf O O Hf Hf O O O Hf Hf O O Hf Hf O Hf O O O O Hf Hf O O Hf O O O O O Ho O Ho Ho O Ho O", "tags": "1011110001110111010111011010011010000100011100000101010010010000010101112111121121112221222121112212112211222222221122221121211112112121121212211111111111", "positions_angstrom": [[2.878, 7.102, 11.534], [4.583, 10.281, 6.271], [5.931, 7.218, 11.358], [0.3, 10.476, 11.935], [6.762, 10.274, 11.825], [8.048, 4.059, 10.288], [7.96, 3.932, 8.657], [3.571, 0.845, 5.514], [2.392, 4.998, 7.776], [0.612, 6.004, 14.829], [5.825, 6.928, 9.785], [8.237, 5.312, 11.321], [2.43, 1.911, 6.03], [5.026, 1.599, 13.348], [4.977, 1.695, 10.517], [3.533, 0.869, 10.24], [4.439, 0.126, 7.874], [1.629, 5.312, 13.73], [9.932, 1.533, 7.53], [9.882, 3.344, 13.032], [9.586, 0.897, 11.353], [4.441, 7.182, 12.009], [4.771, 2.489, 9.052], [0.53, 8.843, 11.738], [6.908, 6.042, 11.965], [3.667, 1.329, 8.676], [2.961, 6.665, 9.967], [2.744, 3.464, 5.602], [8.448, 7.494, 6.828], [6.624, 8.678, 11.619], [5.933, 0.275, 13.106], [3.612, 7.319, 6.559], [1.89, 6.084, 12.317], [7.721, 10.218, 6.09], [0.664, 5.128, 5.91], [2.115, 6.365, 8.607], [6.062, 6.389, 8.297], [9.947, 2.423, 11.667], [2.249, 4.91, 6.151], [8.604, 1.15, 8.383], [9.87, 1.815, 5.926], [3.054, 4.981, 14.332], [0.108, 8.541, 10.204], [8.902, 6.495, 10.438], [9.361, 3.34, 5.589], [0.924, 1.578, 5.461], [7.606, 2.42, 8.199], [9.434, 7.773, 8.106], [8.337, 8.736, 5.788], [9.982, 7.239, 9.502], [4.711, 6.505, 7.437], [5.066, 2.469, 11.925], [7.852, 10.403, 7.703], [8.305, 0.249, 12.188], [9.651, 4.77, 6.332], [9.295, 4.494, 7.905], [0.62, 6.173, 9.15], [6.132, 10.405, 5.745], [3.072, 6.178, 5.502], [9.067, 4.75, 12.609], [4.128, 8.732, 5.972], [7.008, 7.414, 7.522], [8.808, 6.131, 5.998], [6.715, 4.896, 8.286], [2.352, 7.602, 7.568], [10.057, 8.045, 12.7], [8.712, 0.802, 5.347], [2.146, 8.548, 11.848], [2.51, 1.845, 7.658], [9.151, 0.755, 9.829], [6.224, 0.617, 10.53], [0.898, 3.858, 13.382], [8.598, 2.122, 22.302], [3.404, 7.29, 18.202], [8.194, 0.331, 18.196], [4.163, 9.163, 18.681], [3.919, 1.208, 16.414], [8.567, 3.872, 20.348], [9.832, 3.893, 16.808], [4.45, 3.942, 16.668], [0.913, 9.108, 22.376], [7.218, 8.951, 18.038], [7.247, 6.898, 16.242], [2.074, 5.563, 18.452], [4.722, 5.61, 20.832], [8.601, 9.114, 22.312], [8.565, 0.361, 20.356], [6.757, 0.399, 16.551], [5.842, 3.863, 20.536], [3.352, 2.114, 22.314], [8.57, 7.372, 20.347], [4.604, 2.169, 18.675], [0.597, 7.366, 20.547], [3.151, 3.849, 18.248], [9.744, 7.266, 16.687], [0.34, 9.216, 14.984], [3.353, 9.105, 22.302], [7.311, 7.363, 21.928], [1.788, 3.861, 16.638], [9.978, 5.618, 20.834], [4.787, 7.236, 16.793], [7.92, 9.089, 14.793], [7.306, 3.867, 21.928], [3.318, 7.343, 20.354], [8.339, 7.261, 18.192], [3.351, 0.53, 18.251], [9.978, 9.113, 20.845], [3.312, 0.367, 20.358], [3.313, 3.854, 20.348], [3.351, 5.601, 22.308], [9.978, 2.115, 20.84], [0.911, 2.116, 22.371], [0.908, 5.616, 22.366], [7.309, 0.365, 21.936], [6.293, 8.88, 16.04], [1.905, 10.193, 17.198], [0.59, 3.865, 20.55], [2.062, 0.361, 21.946], [6.162, 9.111, 22.36], [0.591, 0.363, 20.562], [8.379, 3.801, 18.214], [5.868, 5.526, 17.02], [6.157, 5.614, 22.358], [1.755, 7.559, 17.085], [8.598, 5.622, 22.299], [0.64, 5.621, 17.025], [5.802, 2.194, 16.738], [7.034, 3.866, 16.614], [7.217, 5.592, 18.525], [2.061, 7.357, 21.939], [0.346, 9.035, 16.967], [1.28, 1.526, 15.298], [4.721, 2.115, 20.838], [1.979, 2.098, 18.423], [6.159, 2.12, 22.361], [9.714, 9.097, 18.684], [7.209, 2.09, 18.356], [4.729, 9.109, 20.836], [0.501, 2.196, 17.009], [5.837, 0.364, 20.552], [9.696, 2.078, 18.702], [2.062, 3.861, 21.937], [5.843, 7.36, 20.538], [4.562, 5.544, 18.702], [9.611, 0.431, 16.708], [9.202, 2.416, 14.127], [9.797, 5.651, 18.667], [2.74, 10.239, 14.99], [5.467, 2.469, 14.622], [9.333, 0.275, 14.504], [9.256, 7.352, 14.508], [4.63, 9.316, 15.177], [3.053, 2.984, 14.991], [3.47, 1.231, 13.58]]}, "notes_on_the_results": {"known_limit": "Where our DFT code holds a lanthanide's 4f shell in the core, it uses pslibrary's PAW files with an added f projector. That projector was set by agreement with VASP, so a repeat in VASP isn't wholly independent. "}, "run_times": ["melt and quench of 2 cells with the learned potential PET-MAD, 64 runs (154 atoms): 1,901 to 5,498 s each on 4 vCPUs (AMD EPYC, Intel Xeon).", "r²SCAN relaxation in our DFT code, 128 runs (154 atoms): 103 to 530 s each on 16 vCPUs (AMD EPYC, Intel Xeon).", "HSE06 single point in our DFT code, 4 runs (154 atoms): 610 to 1,066 s each on 16 vCPUs (AMD EPYC, Intel Xeon)."]}